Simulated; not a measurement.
{"formula": "ZnSnP2", "space_group": "I-42d", "property": "the elastic constants, and the bulk, shear and Young's moduli, in a hybrid", "method": {"name": "small strains in a hybrid, starting from the crystal as relaxed in r²SCAN0", "program": "dft", "run_in": "r²SCAN0", "as_run": ["The DFT code strained the relaxed crystal in r²SCAN0. Its stresses are corrected for a coarse k-mesh by runs of r²SCAN."], "in_general": "The crystal is strained slightly along each independent direction, in the hybrid that relaxed it and its own magnetic order. Each cell's atoms are relaxed on a coarse k-mesh, and r²SCAN's change of stress on a fine one corrects for that, except in a magnetic or correlated insulator, or where a strain nearly closes r²SCAN's gap. The moduli are Hill's means at 0 K. The DFT code relaxes the crystal and each strained cell's atoms, and gives the stresses. Our own scripts combine them and fit the constants."}, "notes": ["The DFT code strained the relaxed crystal in r²SCAN0. Its stresses are corrected for a coarse k-mesh by runs of r²SCAN."], "values": {"bulk_modulus_in_GPa": 78, "shear_modulus_in_GPa": 46, "Young's_modulus_in_GPa": 115}, "structure": {"cell": {"a": 5.639, "c": 11.28}, "sites": [["Zn", "4a", 0, 0, 0], ["Sn", "4b", 0, 0, 0.5], ["P", "8d", 0.2322, 0.25, 0.125]], "relaxed_in": "r²SCAN0", "starting_structure": "a calculated one from the Materials Project"}, "notes_on_the_results": {"notes": ["Elastic constants in GPa (atoms relaxed under strains of about 1%, x along a and y in the plane of a and b): C₁₁ = 119, C₁₂ = 57.2, C₁₃ = 57.9, C₃₃ = 122, C₄₄ = 59.7, C₆₆ = 58.9.", "A polycrystal, by Hill's mean: bulk modulus 78.3 GPa, shear modulus 45.8 GPa, Young's modulus 115 GPa, Poisson's ratio 0.26.", "Held at the hybrid's lattice and not its own, and with its atoms relaxed, r²SCAN gives a bulk modulus of 76.3 GPa and a shear modulus of 43.9 GPa."]}, "run_times": {"this_calculation": ["r²SCAN relaxation in a fixed cell for the elastic constants, 3 runs (8 atoms, 5×5×5 k-mesh): from 17 s (3 steps) to 37 s (5 steps) on 4 vCPUs (AMD EPYC), summing to 85 s.", "r²SCAN relaxation in a fixed cell for the elastic constants, 2 runs (8 atoms, 5×5×5 k-mesh, 5 steps): 23 to 26 s each on 16 vCPUs (Intel Xeon).", "r²SCAN0 relaxation in a fixed cell for the elastic constants, 4 runs (8 atoms, 32 k-points): from 82 s to 3.2 min (both of those: 2 steps) on 16 vCPUs, summing to 8.3 min.", "r²SCAN single point for the elastic constants, 8 runs (8 atoms): from 3 s (32 k-points) to 7 s (5×5×5 k-mesh) on 4 vCPUs (AMD EPYC), summing to 40 s.", "Together these used 2.6 vCPU-hours."]}}